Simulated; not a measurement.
{"formula": "ZrNbO4F", "space_group": "P222_1", "property": "electronic permittivity and Born charges", "method": {"name": "HSE06 perturbation theory, with the ions held, on the structure from r²SCAN", "program": "dft", "known_error": "In our tests of HSE06 on 19 crystals without moments, the electronic permittivity was typically 2% from the measured one, and at worst 35% too low."}, "notes": ["The indices and the reflectance, at normal incidence, hold well below the gap and above the vibrations, and the polarisability is by Clausius and Mossotti's relation. A single permittivity is a mean over directions, and the single index and the reflectance follow from the mean electronic permittivity. The principal indices are listed lowest first, and the birefringence is their spread.", "Tensors have x along a and y in the plane of a and b, and a Born tensor is that of the atom at its site's listed position, with a row for each direction of the field. An element's sites are numbered in the structure's order.", "The structure's stability wasn't tested in HSE06.", "The remaining notes are on the crystal's structure and ground state.", "In a wide-gap oxide of Ti, V, Nb, Ta, Mo or W, the gap in r²SCAN is typically 0 to 15% below the measured edge of absorption, by our tests."], "caution": "Some of these results are doubtful; see the notes after them.", "values": {"electronic_permittivity": 3.98, "refractive_index": 2.0, "principal_refractive_indices": [1.869, 2.003, 2.109], "birefringence": 0.24, "reflectance_below_the_gap": 0.111, "electronic_polarisability_Å3_per_formula_unit": 11.1, "electronic_permittivity_tensor": [[3.49, 0, 0], [0, 4.45, 0], [0, 0, 4.01]], "born_charges_e": [{"site": "Zr", "mean": 5.47, "tensor": [[4.46, 0, 0.13], [0, 6.3, 0], [0.14, 0, 5.67]]}, {"site": "Nb", "mean": 6.39, "tensor": [[5.79, 0, 0], [0, 7.22, 0.71], [0, 0.42, 6.16]]}, {"site": "O1", "mean": -2.06, "tensor": [[-4.24, 0, 0], [0, -1.0, -0.07], [0, -0.01, -0.95]]}, {"site": "O2", "mean": -2.84, "tensor": [[-1.1, 0, -0.56], [0, -3.04, 0], [-0.86, 0, -4.38]]}, {"site": "O3", "mean": -2.75, "tensor": [[-1.01, 0.3, 0.07], [0.46, -4.34, -0.72], [0.12, -1.22, -2.88]]}, {"site": "F", "mean": -1.47, "tensor": [[-2.89, 0, 0.03], [0, -0.79, 0], [0.03, 0, -0.74]]}]}, "structure": {"cell": {"a": 4.147, "b": 6.215, "c": 7.241}, "sites": [["Zr", "2c", 0, 0.4548, 0.25], ["Nb", "2a", 0.9051, 0, 0], ["O", "2a", 0.4809, 0, 0], ["O", "2c", 0, 0.1103, 0.25], ["O", "4e", 0.0151, 0.3097, 0.5554], ["F", "2d", 0.5, 0.4361, 0.25]], "relaxed_in": "r²SCAN", "starting_structure": "a calculated one, made by putting other elements into a structure from the Materials Project or the Crystallography Open Database and relaxing it with the learned potential PET-OMat"}, "ground_state": {"method": "r²SCAN", "program": "dft", "energy_above_hull_meV_per_atom": 37, "magnetic_order": "none"}, "notes_on_the_results": {"notes": ["Those differ slightly, which adds to the error of any difference between the runs, and can by itself fail a check.", "The field's first k-mesh was too coarse, so HSE06's response is from a finer one."]}, "run_times": {"this_property": ["HSE06 single point (14 atoms, 12 k-points): 10 s on 16 vCPUs (Intel Xeon).", "HSE06 DFPT permittivity and Born charges with their ground state (14 atoms, 12 k-points): 3.8 min on 16 vCPUs (Intel Xeon).", "HSE06 DFPT permittivity and Born charges with their ground state (14 atoms, 54 k-points, further k-points of its own for the field's response): 59 s on 16 vCPUs (AMD EPYC).", "Together these used 80 vCPU-minutes."]}}